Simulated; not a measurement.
{"formula": "ZnCr2O4", "space_group": "Fd-3m", "property": "the optical frequencies, with the atoms that move in each", "method": {"name": "lattice dynamics at Γ, starting from the crystal as relaxed in vdW-DF2", "program": "VASP 6.6.1", "run_in": "vdW-DF2", "as_run": ["VASP calculated the vibrations at Γ from displacements in vdW-DF2, for the relaxed crystal, in its magnetic order and averaged over that order's domains."], "in_general": "The harmonic frequencies at the zone centre of the primitive cell are calculated in the ground state's own method and magnetic order, for a metal or an insulator. They leave out the longitudinal shift, anharmonicity and the rest of the zone, so they can't show that a crystal is stable. Against 15 or more crystals' measurements, r²SCAN's and HSE06's highest frequency was typically 2 or 3% off, more if soft. Our DFT code gives the force constants, or VASP the forces on displaced atoms, from which our own scripts take them. The scripts impose the crystal's symmetry and the acoustic sum rule, and find the modes."}, "notes": ["VASP calculated the vibrations at Γ from displacements in vdW-DF2, for the relaxed crystal, in its magnetic order and averaged over that order's domains."], "structure": {"origin_choice": 2, "cell": {"a": 8.538}, "sites": [["Zn", "8a", 0.125, 0.125, 0.125], ["Cr", "16d", 0.5, 0.5, 0.5], ["O", "32e", 0.2619, 0.2619, 0.2619]], "relaxed_in": "vdW-DF2", "starting_structure": "a measured one from the Crystallography Open Database"}, "values": {"lowest_optical_vibration_at_Γ_in_cm⁻¹": 168, "highest_vibration_at_Γ_without_the_longitudinal_shift_in_cm⁻¹": 625}, "notes_on_the_results": {"notes": ["Optical vibrations at Γ in cm⁻¹, each with the element that has the largest share of its kinetic energy: 168 (×3, 56% Zn), 171 (×3, 96% Zn), 196 (×3, 83% Cr), 273 (×2, 99% Cr), 324 (×3, 69% Cr), 391 (×3, 100% O), 405 (93% Cr), 410 (×3, 83% O), 411 (×2, 100% O), 440 (×3, 67% O), 450 (×2, 99% O), 454 (×3, 97% O), 547 (×3, 99% O), 547 (×3, 78% O), 598 (93% O), 625 (100% O). In a polar crystal these are the transverse frequencies.", "Each element's frequency in cm⁻¹, if one of its atoms moved in every primitive cell, all in step, with the other atoms held, as a root mean square over sites and directions: Zn 187, Cr 309 and O 457. The root mean square of all the frequencies at Γ, with the three acoustic ones as zero, is 389 cm⁻¹."]}, "run_times": {"this_calculation": ["VASP, vdW-DF2 forces in one displaced cell for Γ phonons, 11 runs (28 atoms, 64 k-points, spin-polarised): 11 to 24 min each on 16 vCPUs, summing to 3.3 h."]}}